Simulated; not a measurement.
{"formula": "Ag3Au", "space_group": "I4/mmm", "property": "electric field gradients and quadrupole couplings", "method": {"name": "r²SCAN", "program": "dft", "known_error": "In our tests on 74 crystals, 83 quadrupole couplings of various elements lay typically 10% from the measured ones, and within 25% four times in five, though small ones can be far off."}, "notes": ["Spin–orbit coupling is left out, which can move the gradients at and beside Au. In our tests it moved some heavy elements' by next to nothing, and Bi's in Bi₂Se₃ by over half."], "caution": "Some of these results are doubtful; see the notes after them.", "values": {"sites": null}, "structure": {"cell": {"a": 4.107, "c": 8.222}, "sites": [["Ag", "2a", 0, 0, 0], ["Ag", "4d", 0, 0.5, 0.25], ["Au", "2b", 0, 0, 0.5]], "relaxed_in": "r²SCAN", "starting_structure": "a calculated one from the Alexandria database"}, "ground_state": {"method": "r²SCAN", "program": "dft", "energy_above_hull_meV_per_atom": 0, "magnetic_order": "none"}, "notes_on_the_results": {"notes": ["The gradients are for atoms at rest. Vzz is the tensor's principal value of largest size, in 10²¹ V/m², and η its asymmetry. C_Q is the size of eQVzz/h, for ¹⁹⁷Au, which has spin 3/2 and Q = +547 mb (Stone, IAEA, INDC(NDS)-0833, 2021). A site's number counts its element's sites in the structure's order. None is given as a value, since a gradient at Au didn't settle.", "The gradient at Au didn't settle, since its Vzz of about +0.20 changes by 0.14 on a coarser mesh of k-points.", "Vzz at other sites: Ag1 +2.43, Ag2 −1.18.", "At another element's site that isn't called unsure, a coarser mesh of k-points may change the gradient by up to a quarter, or by 0.04 × 10²¹ V/m² where it is small."]}, "run_times": {"this_property": ["r²SCAN single point with electric field gradients (4 atoms, 16,000 k-points, 800 eV cutoff): 22 s on 16 vCPUs (AMD EPYC).", "r²SCAN single point with electric field gradients (4 atoms, 5,488 k-points, 800 eV cutoff): 24 s on 4 vCPUs (AMD EPYC).", "Together these used 7.5 vCPU-minutes."]}}